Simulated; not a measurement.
{"formula": "YbNiC2", "space_group": "Amm2", "property": "electric field gradients and quadrupole couplings", "method": {"name": "r²SCAN", "program": "our DFT code", "known_error": "In our tests on 74 crystals, none a known magnet or with a U, 83 quadrupole couplings lay typically 10% from the measured ones, but small ones can be far off, and in four salts with nearly degenerate d orbitals Fe's Mössbauer splittings were mostly 1.6 to 3 times too large."}, "notes": ["The gradients are for atoms at rest. Vzz is the tensor's principal value of largest size. A coupling is the size of eQVzz/h, for the isotope's tabulated quadrupole moment Q (Stone, IAEA, INDC(NDS)-0833, 2021).", "Spin–orbit coupling is left out, which can move the gradients at and beside Yb. In our tests it moved some heavy elements' by next to nothing, and Bi's in Bi₂Se₃ by over half.", "The gradient at Ni is less sure than the known error says. In our repeats of gradients over 0.3 × 10²¹ V/m² that passed our other checks, our DFT code's and VASP's sizes differed by over a quarter at 17 of 48 sites of Ni and 12 of 44 of Ir, against 4% of all others.", "The gradients are those of the magnetic state, whose order, uneven filling of the orbitals or slight distortion can give a site a gradient or an asymmetry that the structure's symmetry forbids. Where it makes a site's atoms differ, the largest is given. An NQR line leaves out the hyperfine field of that order, which would split it.", "The remaining notes are on the crystal's structure and ground state.", "r²SCAN binds trivalent Yb too weakly, by about 0.6 eV for each Yb atom beyond its usual error, and divalent YbCl₂ by 0.4, in our tests against measurement. It also puts Yb's filled 4f levels too high, which narrows the gap of a compound of divalent Yb or closes it."], "caution": "Some of these results are doubtful; see the notes after them.", "structure": {"cell": {"a": 3.549, "b": 4.493, "c": 5.982}, "sites": [["Yb", "2a", 0, 0, 0], ["Ni", "2b", 0.5, 0, 0.3834], ["C", "4e", 0.5, 0.1499, 0.6942]], "relaxed_in": "r²SCAN", "starting_structure": "a calculated one from the Materials Project"}, "values": {"sites": {"Yb": {"Vzz_1e21_V_per_m2": null}, "Ni": {"Vzz_1e21_V_per_m2": 5.15, "asymmetry": 0.01, "Vzz_axis": "along a", "isotope": "61Ni", "quadrupole_coupling_size_MHz": 20.2, "highest_NQR_line_MHz": 10.1}, "C": {"Vzz_1e21_V_per_m2": -3.35, "asymmetry": 0.43}}}, "ground_state": {"method": "r²SCAN", "program": "our DFT code", "energy_above_hull_meV_per_atom": 0, "magnetic_order": "ferromagnetic", "kind_of_order_is_decided_in_this_method": false}, "notes_on_the_results": {"notes": ["In 10²¹ V/m², Vzz comes out as +5.75 (asymmetry 0.64) at Yb. That isn't given as a value, since the f shell may be partly filled, and this calculation can't be relied on for which of its orbitals are filled.", "By Löwdin's projections, Ni's d orbitals hold 8.71 electrons, and dxy + dx²−y² − (dxz + dyz)/2 − dz² is −0.30, with z along the axis of Vzz. These counts move charge from anions to cations, so they compare only between sites with like neighbours, and to about 0.03 electron. A positive imbalance makes Vzz more positive, but uneven p orbitals, which aren't counted, often outweigh it.", "At C, a coarser mesh of k-points may change the gradient by up to a quarter, or by 0.04 × 10²¹ V/m² where it is small.", "The remaining notes are on the crystal's structure and ground state.", "The magnetic order is undecided, since the lowest states are too close to rank with confidence. DFT often gives a metal weak moments that the real one lacks, so this one's may not be real.", "Spin–orbit coupling takes the ground state's density of states at the Fermi level from 1.19 to 1.49 per eV per atom. So large a change may come from a sharp peak, and is then unreliable.", "Spin–orbit coupling takes the ground state's largest spin moment from 0.33 to 0.22 μB."]}, "run_times": {"this_property": ["Our DFT code, r²SCAN single point with electric field gradients, 2 runs (4 atoms, spin-polarised): 2.9 min (8,424 k-points) and 8.1 min (21,250 k-points) on 16 vCPUs (AMD EPYC).", "Our DFT code, r²SCAN single point (4 atoms, 4,992 k-points, spin-polarised): 1.8 min on 16 vCPUs (AMD EPYC).", "Together these used 3.4 vCPU-hours."]}}